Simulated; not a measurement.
{"formula": "Mg2Si2AsP3", "space_group": "C2", "property": "point defect", "of": {"defect": "P vacancy", "site": ["P", "4c", 0.2502, 0.2594, 0.7063]}, "method": {"name": "HSE06 supercell at one k-point, with the atoms held where r²SCAN left them after a search in PBEsol, and corrected for its size", "program": "VASP 6.6.1, with our DFT code for the band gap and the permittivities, and pydefect 0.10.1 for the correction", "known_error": "Seven anion vacancies' levels were 0.5 eV from measured ones on average."}, "notes": ["The remaining notes are on the crystal's structure and ground state.", "The gap in r²SCAN is typically 20 to 30% too narrow, by our tests."], "caution": "Some of these results are doubtful; see the notes after them.", "structure": {"cell": {"a": 11.771, "b": 5.752, "c": 5.788, "beta": 118.86}, "sites": [["Mg", "4c", 0.129, 0, 0.8723], ["Si", "4c", 0.127, 0.512, 0.3821], ["As", "2a", 0, 0.2937, 0], ["P", "2b", 0, 0.7171, 0.5], ["P", "4c", 0.2502, 0.2594, 0.7063]], "relaxed_in": "r²SCAN", "starting_structure": "a calculated one from the Open Quantum Materials Database"}, "values": {"host_band_gap_eV": 1.93, "stable_charges": [3, 1, 0, -1], "further_charges_may_be_stable": true, "transition_levels": [{"charges": "+3/+1", "above_valence_band_eV": 0.3, "below_conduction_band_eV": 1.63}, {"charges": "+1/0", "above_valence_band_eV": 1.04, "below_conduction_band_eV": 0.89}, {"charges": "0/-1", "above_valence_band_eV": 1.33, "below_conduction_band_eV": 0.6}]}, "ground_state": {"method": "r²SCAN", "program": "our DFT code", "energy_above_hull_meV_per_atom": 3, "magnetic_order": "none"}, "notes_on_the_results": {"notes": ["Charges from +3 to −1 were calculated, in a supercell of 48 atoms whose images lie 10.5 Å apart. There, at one mean-value k-point, away from Γ, VASP relaxed 14 defect structures with PBEsol, and then, with r²SCAN, the best at each charge that the defect held. A relaxation stops, often at its first step in the second functional, once it is predicted to gain under 4 meV more in the first or 8 meV in the second, and that gain is counted. One that runs out of steps may have up to 50 meV left. The size correction (after Kumagai and Oba) uses a static permittivity of 10.2 to 10.6 by axis. Of two sites it is on the one that is lowest at a charge of +3, by 0.05 eV in PBEsol. Its other charges were started only there, and on another site its levels may differ.", "VASP then ran HSE06 on five of the defect's structures and on the perfect cell, with the atoms held. Those are the states that were stable in r²SCAN or might become so, and the hybrid hasn't tested any other charge. The valence-band top is the perfect cell's highest level, moved by r²SCAN's step from its k-point to the true top, and the gap of 1.9 eV is HSE06's by our DFT code.", "As the Fermi level rises through the gap, the defect's charge goes from +3 to +1, then 0, then −1. (+3/+1) lies 0.30 eV above the valence-band top and 1.63 eV below the conduction-band bottom. It takes more than one electron at once, but there the charge +2 lies 0.01 eV higher, so near that a negative U isn't shown. (+1/0) lies 1.04 eV above the valence-band top and 0.89 eV below the conduction-band bottom. (0/−1) lies 1.33 eV above the valence-band top and 0.60 eV below the conduction-band bottom.", "Counting from the valence-band top, the study from r²SCAN's energies, in the same gap, has (+3/+1) at 0.24 eV; (+1/0) at 1.04 eV; (0/−1) at 1.39 eV.", "At a charge of +3, its 2 nearest Si (at first 2.26 Å away) move about 0.65 Å outwards, and its 2 nearest Mg (at first 2.55 Å away) move about 0.3 Å outwards. At a charge of +1, its 2 nearest Si (at first 2.26 Å away) move by under 0.05 Å on average, and its 2 nearest Mg (at first 2.55 Å away) move about 0.05 Å inwards. At a charge of 0, with one unpaired electron and 61% of the atoms' spin on two Si and one As, its 2 nearest Si (at first 2.26 Å away) move about 0.05 Å inwards, and its 2 nearest Mg (at first 2.55 Å away) move about 0.3 Å inwards. At a charge of −1, its 2 nearest Si (at first 2.26 Å away) move about 0.15 Å inwards, and its 2 nearest Mg (at first 2.55 Å away) move about 0.45 Å inwards.", "That near the valence-band top, and at so high a charge, (+3/+1) may not lie in the gap at all, given the error of the correction for the cell's size."]}, "run_times": {"this_property": ["Our DFT code, r²SCAN single point (8 atoms, 60 k-points): 11 s on 4 vCPUs (AMD EPYC).", "Our DFT code, HSE06 single point with band energies (8 atoms, 60 k-points, bands at 4 k-points): 62 s on 16 vCPUs (AMD EPYC).", "Our DFT code, r²SCAN single point with band energies (8 atoms, 5×5×5 k-mesh, bands at 4 k-points): 10 s on 4 vCPUs (AMD EPYC).", "Our DFT code, r²SCAN DFPT Γ-point phonons, permittivity and Born charges with their ground state (8 atoms, 96 k-points, further k-points of its own for the field's response): 38 s on 16 vCPUs (AMD EPYC).", "pydefect, finite-size charge corrections, 19 runs: 2 to 3 s each on 4 vCPUs (AMD EPYC), summing to 43 s.", "Its runs, timed or not, include those on the perfect crystal, and the semilocal search for the defect's structures."]}}